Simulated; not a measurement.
{"formula": "PdRhTe6", "space_group": "R-3", "property": "relaxed structure and formation energy", "method": {"name": "r²SCAN+rVV10", "program": "dft"}, "notes": ["A learned potential took the relaxation's first steps, and DFT finished it. No distortion of lower symmetry was looked for, except any that an order of spins or orbitals brings, so the crystal may be unstable against one.", "The values with spin–orbit coupling rest on a further run, with no atom moved. All the others leave it out.", "The hull is built from a list of measured and predicted phases of these elements, in the same method. Most of those were relaxed by a learned potential and then loosely by DFT, which in a few left the potential's cell as it was.", "In our tests the cohesive energies of 22 transition metals missed by 0.4 eV per atom on average, and a compound carries its elements' errors in proportion.", "The states at the Fermi level are averaged over about 0.1 eV.", "The formation energy is relative to fcc Pd (ferromagnetic in r²SCAN+rVV10, unlike the real metal; the moments lower that metal by about 10 meV per Pd atom), fcc Rh and trigonal Te.", "Our list of phases has no other structure of this formula, so none was compared."], "structure": {"cell": {"a": 6.617, "c": 15.912}, "sites": [["Pd", "3a", 0, 0, 0], ["Rh", "3b", 0, 0, 0.5], ["Te", "18f", 0.0084, 0.3052, 0.2505]], "relaxed_in": "r²SCAN+rVV10", "before_relaxation": {"source": "a calculated one from the Alexandria database", "space_group": "R-3", "cell": {"a": 6.663, "c": 16.078}, "sites": [["Pd", "3a", 0, 0, 0], ["Rh", "3b", 0, 0, 0.5], ["Te", "18f", 0.0089, 0.3042, 0.2506]]}}, "values": {"formation_energy_eV_per_atom": -0.232, "energy_above_hull_meV_per_atom": 87, "cohesive_energy_eV_per_atom": 3.39, "band_gap_eV": 0.0, "states_at_fermi_level_per_eV_per_atom": 0.53, "unenhanced_sommerfeld_coefficient_mJ_per_K2_per_mol_of_atoms": 1.25, "density_g_per_cm3": 8.05, "volume_Å3_per_atom": 25.14, "magnetic_order": "none", "formation_energy_with_spin_orbit_eV_per_atom": -0.233, "band_gap_with_spin_orbit_eV": 0.0, "states_at_fermi_level_with_spin_orbit_per_eV_per_atom": 0.54, "dimensions_of_bonding": 3, "is_polar": false, "nearest_neighbours_Å": {"Rh–Te": 2.64, "Pd–Te": 2.7}, "neighbours": {"Pd": "6 Te at 2.70 Å [PdTe₆ octahedron, angles 82 to 98°]", "Rh": "6 Te at 2.64 Å [RhTe₆ octahedron, angles 83 to 97°]", "Te": "1 Rh at 2.64 Å and 1 Pd at 2.70 Å (Rh–Te–Pd 121°)"}, "lowest_mixture_of_other_formulas": [{"formula": "Rh3Te8", "space_group": "R-3", "share_of_atoms": 0.458, "formation_energy_eV_per_atom": -0.411, "structure_is_from": "the Materials Project"}, {"formula": "PdTe2", "space_group": "P-3m1", "share_of_atoms": 0.375, "formation_energy_eV_per_atom": -0.349, "structure_is_from": "the Materials Project"}, {"formula": "Te", "share_of_atoms": 0.167}], "energy_above_that_mixture_meV_per_atom": 87}, "notes_on_the_results": {"notes": ["Through its 6 Te, Pd shares corners with 6 Rh. Through its 6 Te, Rh shares corners with 6 Pd.", "No lower state came from starting with parallel or opposed spins."], "on_the_method": {"known_error": "On compounds with a large volume per atom in our tests, it missed measured formation enthalpies by 0.06 eV per atom and volumes by 1.7% on average. Its competing phases and elements may have used any of our builds. Put on one zero, their energies agreed within 0.13 meV per atom in nine of ten, but about one magnetic run in fifty ended in another state."}}, "run_times": {"relaxation_and_ground_state": ["The learned potential PET-MAD, first guess at the structure, which DFT may not use (8 atoms): 9 s on 4 vCPUs (AMD EPYC).", "r²SCAN+rVV10 single point, 6 runs (8 atoms): from 8 s (162 k-points, light settings) to 17 s (162 k-points, spin-polarised, light settings) on 4 vCPUs (AMD EPYC), summing to 73 s.", "r²SCAN+rVV10 single point, 4 runs: from 7 s (8 atoms, 448 k-points) to 28 s (16 atoms, 108 k-points, spin-polarised, light settings) on 16 vCPUs (AMD EPYC), summing to 72 s.", "r²SCAN+rVV10 relaxation (8 atoms, 6×6×6 k-mesh, 6 steps): 11 s on 16 vCPUs (AMD EPYC).", "r²SCAN+rVV10 single point with band energies (8 atoms, 6×6×6 k-mesh, bands at 172 k-points): 11 s on 16 vCPUs (AMD EPYC).", "r²SCAN+rVV10 single point with density of states (8 atoms, 98 k-points, 784-point k-mesh for the density of states): 12 s on 16 vCPUs (AMD EPYC).", "r²SCAN+rVV10+SOC single point with density of states (8 atoms, 98 k-points, 784-point k-mesh for the density of states): 21 s on 16 vCPUs (AMD EPYC).", "Together these used 39 vCPU-minutes."]}}